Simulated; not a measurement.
{"series": "an impurity on one C site of 4H-SiC (at atom C162) in a stack of SiO₂ on the polar faces of 4H-SiC, by its element", "what_changes": "its element", "about": "These values are gathered from the members' own records, and the series may have further members that aren't given here. A pair of members is compared in the methods that have both. The methods disagree on it if two put it in opposite orders, each by more than any stated margin, and it's otherwise too close to tell if one is within that margin. Signs are counted likewise. A percentage is null where the mean size is within the margin. Agreement between methods doesn't show that they're right.", "quantities": [{"quantity": "the level +1/0, in eV over the valence edge of 4H-SiC", "methods_and_checks": ["Plane-wave PAW DFT, with waves that fade out about a cutoff of 510 eV and end at 561, the one k-point (¼, ¼, ¼) and 0.01 eV of Gaussian smearing. The meta-GGA r²SCAN and the screened hybrid HSE06 each relaxed all the atoms, at a fixed lattice. Each cell is a periodic stack of 200 to 350 atoms or so, and a charge's images are corrected for in a model of layered dielectrics. Each charge has the lowest form that a search found near that site with the charge kept at the defect. Where a level lies outside the stack's gap, one of its charges is only metastable, and may lie several eV over a form that gives its carrier to the bands. A layer's band edges are calculated apart, in the same functional on a k-mesh, and lined up by the potential at its inner atoms. They are the bulk material's, and lack a thin layer's confinement, though a monolayer's are those of the lone sheet. A crystal's have r²SCAN's shift from spin–orbit coupling, which nothing else has, and a glass's lie in the tails of its bands. Against 10 measured levels of dangling bonds at Si and SiC under SiO₂, HSE06 was 0.58 eV off on average (28% of the gap). That failed our check, as it did no better between like cases than predicting no change. On Si its +1/0 levels were on average 0.31 eV too low (28%), and its 0/−1 levels 0.13 eV too high (12%). On SiC those of a C adatom over a second-layer C, which may not be the measured centre, were 2.01 eV too high (62%). On the hollow site, which was tried afterwards, its +1/0 level was 0.43 eV too low (13%), and its 0/−1 level 0.92 eV too high (28%). Against 46 measured levels of main-group defects in bulk crystals, placed in the middle of such stacks' channels, HSE06 gave a value for 43, and was 0.13 eV off on average (7% of the gap). That missed our marks, but beat predicting no change between like cases. Against 24 measured levels of transition metals placed likewise, HSE06 was 0.18 eV off on average (13% of the gap). That passed our check. Against 9 measured levels in insulators, which are less surely assigned, HSE06 gave a value for 7, and was 0.54 eV off on average (8% of the insulator's calculated gap), mostly too low. That missed our marks, but beat predicting no change between like cases. Against 36 measured valence offsets at insulators, HSE06 was 0.73 eV off on average (36% of their size), mostly too low. That missed our marks, but beat predicting no change between like cases. HSE06's isotropic hyperfine couplings were a median of 22% from 9 measured ones. That missed our marks, but beat predicting no change between like cases."], "members": [{"member": "B in place of C, 1.3 Å into the 4H-SiC from interface 1, the Si face, (0001), of 4H-SiC under SiO₂ (at C162, which was bonded to four Si)", "note": "In HSE06 these atoms have left their sites in the clean stack, by up to 2.5 Å: in charge +1, B283 and Si169. The energies and levels of such a charge include that rearrangement.", "HSE06": -0.84, "HISS": -0.67, "TASK": -1.73, "r²SCAN": -1.42}, {"member": "N in place of C, 1.5 Å into the 4H-SiC from interface 1, the Si face, (0001), of 4H-SiC under SiO₂ (at C162, which was bonded to four Si)", "HSE06": 3.09, "HISS": 3.4, "TASK": 2.86}, {"member": "O in place of C, 0.5 Å into the 4H-SiC from interface 1, the Si face, (0001), of 4H-SiC under SiO₂ (at C162, which was bonded to four Si)", "HSE06": 1.97, "HISS": 2.41, "TASK": 1.85, "r²SCAN": 1.64}, {"member": "S in place of C, 1.2 Å into the 4H-SiC from interface 1, the Si face, (0001), of 4H-SiC under SiO₂ (at C162, which was bonded to four Si)", "note": "In HSE06 these two charges are never the lowest together.", "HSE06": 2.55, "HISS": 3.0, "TASK": 2.3, "r²SCAN": 2.15}], "agreement": {"margin": 0.05, "HISS against HSE06": {"on_each_member's_sign": {"agree": 4, "disagree": 0}, "on_each_pair's_order": {"agree": 6, "disagree": 0}, "mean_difference": 0.343, "mean_absolute_difference_as_percent_of_the_mean_size": 16.2, "mean_absolute_difference_in_changes_between_members_as_percent_of_their_mean_size": 7.8}, "TASK against HSE06": {"on_each_member's_sign": {"agree": 4, "disagree": 0}, "on_each_pair's_order": {"agree": 6, "disagree": 0}, "mean_difference": -0.372, "mean_absolute_difference_as_percent_of_the_mean_size": 17.6, "mean_absolute_difference_in_changes_between_members_as_percent_of_their_mean_size": 18.8}, "r²SCAN against HSE06": {"on_each_member's_sign": {"agree": 3, "disagree": 0}, "on_each_pair's_order": {"agree": 3, "disagree": 0}, "mean_difference": -0.437, "mean_absolute_difference_as_percent_of_the_mean_size": 24.4, "mean_absolute_difference_in_changes_between_members_as_percent_of_their_mean_size": 7.4}}}, {"quantity": "the level 0/−1, in eV over the valence edge of 4H-SiC", "methods_and_checks": ["Plane-wave PAW DFT, with waves that fade out about a cutoff of 510 eV and end at 561, the one k-point (¼, ¼, ¼) and 0.01 eV of Gaussian smearing. The meta-GGA r²SCAN and the screened hybrid HSE06 each relaxed all the atoms, at a fixed lattice. Each cell is a periodic stack of 200 to 350 atoms or so, and a charge's images are corrected for in a model of layered dielectrics. Each charge has the lowest form that a search found near that site with the charge kept at the defect. Where a level lies outside the stack's gap, one of its charges is only metastable, and may lie several eV over a form that gives its carrier to the bands. A layer's band edges are calculated apart, in the same functional on a k-mesh, and lined up by the potential at its inner atoms. They are the bulk material's, and lack a thin layer's confinement, though a monolayer's are those of the lone sheet. A crystal's have r²SCAN's shift from spin–orbit coupling, which nothing else has, and a glass's lie in the tails of its bands. Against 10 measured levels of dangling bonds at Si and SiC under SiO₂, HSE06 was 0.58 eV off on average (28% of the gap). That failed our check, as it did no better between like cases than predicting no change. On Si its +1/0 levels were on average 0.31 eV too low (28%), and its 0/−1 levels 0.13 eV too high (12%). On SiC those of a C adatom over a second-layer C, which may not be the measured centre, were 2.01 eV too high (62%). On the hollow site, which was tried afterwards, its +1/0 level was 0.43 eV too low (13%), and its 0/−1 level 0.92 eV too high (28%). Against 46 measured levels of main-group defects in bulk crystals, placed in the middle of such stacks' channels, HSE06 gave a value for 43, and was 0.13 eV off on average (7% of the gap). That missed our marks, but beat predicting no change between like cases. Against 24 measured levels of transition metals placed likewise, HSE06 was 0.18 eV off on average (13% of the gap). That passed our check. Against 9 measured levels in insulators, which are less surely assigned, HSE06 gave a value for 7, and was 0.54 eV off on average (8% of the insulator's calculated gap), mostly too low. That missed our marks, but beat predicting no change between like cases. Against 36 measured valence offsets at insulators, HSE06 was 0.73 eV off on average (36% of their size), mostly too low. That missed our marks, but beat predicting no change between like cases. HSE06's isotropic hyperfine couplings were a median of 22% from 9 measured ones. That missed our marks, but beat predicting no change between like cases."], "members": [{"member": "B in place of C, 1.3 Å into the 4H-SiC from interface 1, the Si face, (0001), of 4H-SiC under SiO₂ (at C162, which was bonded to four Si)", "note": "In HSE06 these atoms have left their sites in the clean stack, by up to 2.5 Å: in charge +1, B283 and Si169. The energies and levels of such a charge include that rearrangement.", "HSE06": 0.67, "HISS": 0.91, "TASK": 0.45, "r²SCAN": 0.42}, {"member": "N in place of C, 1.5 Å into the 4H-SiC from interface 1, the Si face, (0001), of 4H-SiC under SiO₂ (at C162, which was bonded to four Si)", "HSE06": 3.43, "HISS": 3.92, "TASK": 3.39}], "agreement": {"margin": 0.05, "HISS against HSE06": {"on_each_member's_sign": {"agree": 2, "disagree": 0}, "on_each_pair's_order": {"agree": 1, "disagree": 0}, "mean_difference": 0.365, "mean_absolute_difference_as_percent_of_the_mean_size": 17.8, "mean_absolute_difference_in_changes_between_members_as_percent_of_their_mean_size": 9.1}, "TASK against HSE06": {"on_each_member's_sign": {"agree": 2, "disagree": 0}, "on_each_pair's_order": {"agree": 1, "disagree": 0}, "mean_difference": -0.13, "mean_absolute_difference_as_percent_of_the_mean_size": 6.3, "mean_absolute_difference_in_changes_between_members_as_percent_of_their_mean_size": 6.5}}}, {"quantity": "the formation energy of charge +1, in eV, with atoms exchanged with their elements and the Fermi level at the valence edge of 4H-SiC", "methods_and_checks": ["Plane-wave PAW DFT, with waves that fade out about a cutoff of 510 eV and end at 561, the one k-point (¼, ¼, ¼) and 0.01 eV of Gaussian smearing. The meta-GGA r²SCAN and the screened hybrid HSE06 each relaxed all the atoms, at a fixed lattice. Each cell is a periodic stack of 200 to 350 atoms or so, and a charge's images are corrected for in a model of layered dielectrics. Each charge has the lowest form that a search found near that site with the charge kept at the defect. Where a level lies outside the stack's gap, one of its charges is only metastable, and may lie several eV over a form that gives its carrier to the bands. A layer's band edges are calculated apart, in the same functional on a k-mesh, and lined up by the potential at its inner atoms. They are the bulk material's, and lack a thin layer's confinement, though a monolayer's are those of the lone sheet. A crystal's have r²SCAN's shift from spin–orbit coupling, which nothing else has, and a glass's lie in the tails of its bands. Against 10 measured levels of dangling bonds at Si and SiC under SiO₂, HSE06 was 0.58 eV off on average (28% of the gap). That failed our check, as it did no better between like cases than predicting no change. On Si its +1/0 levels were on average 0.31 eV too low (28%), and its 0/−1 levels 0.13 eV too high (12%). On SiC those of a C adatom over a second-layer C, which may not be the measured centre, were 2.01 eV too high (62%). On the hollow site, which was tried afterwards, its +1/0 level was 0.43 eV too low (13%), and its 0/−1 level 0.92 eV too high (28%). Against 46 measured levels of main-group defects in bulk crystals, placed in the middle of such stacks' channels, HSE06 gave a value for 43, and was 0.13 eV off on average (7% of the gap). That missed our marks, but beat predicting no change between like cases. Against 24 measured levels of transition metals placed likewise, HSE06 was 0.18 eV off on average (13% of the gap). That passed our check. Against 9 measured levels in insulators, which are less surely assigned, HSE06 gave a value for 7, and was 0.54 eV off on average (8% of the insulator's calculated gap), mostly too low. That missed our marks, but beat predicting no change between like cases. Against 36 measured valence offsets at insulators, HSE06 was 0.73 eV off on average (36% of their size), mostly too low. That missed our marks, but beat predicting no change between like cases. HSE06's isotropic hyperfine couplings were a median of 22% from 9 measured ones. That missed our marks, but beat predicting no change between like cases."], "members": [{"member": "B in place of C, 1.3 Å into the 4H-SiC from interface 1, the Si face, (0001), of 4H-SiC under SiO₂ (at C162, which was bonded to four Si)", "note": "In HSE06 these atoms have left their sites in the clean stack, by up to 2.5 Å: in charge +1, B283 and Si169. The energies and levels of such a charge include that rearrangement.", "HSE06": 3.32, "HISS": 3.32, "r²SCAN": 3.79}, {"member": "N in place of C, 1.5 Å into the 4H-SiC from interface 1, the Si face, (0001), of 4H-SiC under SiO₂ (at C162, which was bonded to four Si)", "HSE06": -2.43, "HISS": -2.81, "r²SCAN": -2.15}, {"member": "O in place of C, 0.5 Å into the 4H-SiC from interface 1, the Si face, (0001), of 4H-SiC under SiO₂ (at C162, which was bonded to four Si)", "HSE06": -2.48, "HISS": -2.96, "r²SCAN": -2.27}, {"member": "P in place of C, 1.2 Å into the 4H-SiC from interface 1, the Si face, (0001), of 4H-SiC under SiO₂ (at C162, which was bonded to four Si)", "note": "In HSE06 these atoms have left their sites in the clean stack, by up to 1.6 Å: in charge −1, P283. The energies and levels of such a charge include that rearrangement.", "HSE06": -0.48, "HISS": -0.92, "r²SCAN": 0.04}, {"member": "S in place of C, 1.2 Å into the 4H-SiC from interface 1, the Si face, (0001), of 4H-SiC under SiO₂ (at C162, which was bonded to four Si)", "HSE06": 1.03, "HISS": 0.7, "r²SCAN": 1.41}], "agreement": {"margin": 0.05, "all methods": {"on_each_member's_sign": {"agree": 4, "disagree": 0, "too_close_to_tell": 1}, "on_each_pair's_order": {"agree": 9, "disagree": 0, "too_close_to_tell": 1}}, "HISS against HSE06": {"on_each_member's_sign": {"agree": 5, "disagree": 0}, "on_each_pair's_order": {"agree": 9, "disagree": 0, "too_close_to_tell": 1}, "mean_difference": -0.326, "mean_absolute_difference_as_percent_of_the_mean_size": 16.7, "mean_absolute_difference_in_changes_between_members_as_percent_of_their_mean_size": 7.1}, "r²SCAN against HSE06": {"on_each_member's_sign": {"agree": 4, "disagree": 0, "too_close_to_tell": 1}, "on_each_pair's_order": {"agree": 9, "disagree": 0, "too_close_to_tell": 1}, "mean_difference": 0.372, "mean_absolute_difference_as_percent_of_the_mean_size": 19.1, "mean_absolute_difference_in_changes_between_members_as_percent_of_their_mean_size": 5.4}}}, {"quantity": "the formation energy of charge 0, in eV, with atoms exchanged with their elements", "methods_and_checks": ["Plane-wave PAW DFT, with waves that fade out about a cutoff of 510 eV and end at 561, the one k-point (¼, ¼, ¼) and 0.01 eV of Gaussian smearing. The meta-GGA r²SCAN and the screened hybrid HSE06 each relaxed all the atoms, at a fixed lattice. Each cell is a periodic stack of 200 to 350 atoms or so, and a charge's images are corrected for in a model of layered dielectrics. Each charge has the lowest form that a search found near that site with the charge kept at the defect. Where a level lies outside the stack's gap, one of its charges is only metastable, and may lie several eV over a form that gives its carrier to the bands. A layer's band edges are calculated apart, in the same functional on a k-mesh, and lined up by the potential at its inner atoms. They are the bulk material's, and lack a thin layer's confinement, though a monolayer's are those of the lone sheet. A crystal's have r²SCAN's shift from spin–orbit coupling, which nothing else has, and a glass's lie in the tails of its bands. Against 10 measured levels of dangling bonds at Si and SiC under SiO₂, HSE06 was 0.58 eV off on average (28% of the gap). That failed our check, as it did no better between like cases than predicting no change. On Si its +1/0 levels were on average 0.31 eV too low (28%), and its 0/−1 levels 0.13 eV too high (12%). On SiC those of a C adatom over a second-layer C, which may not be the measured centre, were 2.01 eV too high (62%). On the hollow site, which was tried afterwards, its +1/0 level was 0.43 eV too low (13%), and its 0/−1 level 0.92 eV too high (28%). Against 46 measured levels of main-group defects in bulk crystals, placed in the middle of such stacks' channels, HSE06 gave a value for 43, and was 0.13 eV off on average (7% of the gap). That missed our marks, but beat predicting no change between like cases. Against 24 measured levels of transition metals placed likewise, HSE06 was 0.18 eV off on average (13% of the gap). That passed our check. Against 9 measured levels in insulators, which are less surely assigned, HSE06 gave a value for 7, and was 0.54 eV off on average (8% of the insulator's calculated gap), mostly too low. That missed our marks, but beat predicting no change between like cases. Against 36 measured valence offsets at insulators, HSE06 was 0.73 eV off on average (36% of their size), mostly too low. That missed our marks, but beat predicting no change between like cases. HSE06's isotropic hyperfine couplings were a median of 22% from 9 measured ones. That missed our marks, but beat predicting no change between like cases."], "members": [{"member": "B in place of C, 1.3 Å into the 4H-SiC from interface 1, the Si face, (0001), of 4H-SiC under SiO₂ (at C162, which was bonded to four Si)", "note": "In HSE06 these atoms have left their sites in the clean stack, by up to 2.5 Å: in charge +1, B283 and Si169. The energies and levels of such a charge include that rearrangement.", "HSE06": 2.48, "HISS": 2.65, "r²SCAN": 2.36}, {"member": "N in place of C, 1.5 Å into the 4H-SiC from interface 1, the Si face, (0001), of 4H-SiC under SiO₂ (at C162, which was bonded to four Si)", "HSE06": 0.66, "HISS": 0.6}, {"member": "O in place of C, 0.5 Å into the 4H-SiC from interface 1, the Si face, (0001), of 4H-SiC under SiO₂ (at C162, which was bonded to four Si)", "HSE06": -0.51, "HISS": -0.55, "r²SCAN": -0.64}, {"member": "S in place of C, 1.2 Å into the 4H-SiC from interface 1, the Si face, (0001), of 4H-SiC under SiO₂ (at C162, which was bonded to four Si)", "HSE06": 3.58, "HISS": 3.69, "r²SCAN": 3.56}], "agreement": {"margin": 0.05, "all methods": {"on_each_member's_sign": {"agree": 4, "disagree": 0}, "on_each_pair's_order": {"agree": 6, "disagree": 0}}, "HISS against HSE06": {"on_each_member's_sign": {"agree": 4, "disagree": 0}, "on_each_pair's_order": {"agree": 6, "disagree": 0}, "mean_difference": 0.045, "mean_absolute_difference_as_percent_of_the_mean_size": 5.3, "mean_absolute_difference_in_changes_between_members_as_percent_of_their_mean_size": 6.0}, "r²SCAN against HSE06": {"on_each_member's_sign": {"agree": 3, "disagree": 0}, "on_each_pair's_order": {"agree": 3, "disagree": 0}, "mean_difference": -0.09, "mean_absolute_difference_as_percent_of_the_mean_size": 4.1, "mean_absolute_difference_in_changes_between_members_as_percent_of_their_mean_size": 2.7}}}, {"quantity": "the formation energy of charge −1, in eV, with atoms exchanged with their elements and the Fermi level at the valence edge of 4H-SiC", "methods_and_checks": ["Plane-wave PAW DFT, with waves that fade out about a cutoff of 510 eV and end at 561, the one k-point (¼, ¼, ¼) and 0.01 eV of Gaussian smearing. The meta-GGA r²SCAN and the screened hybrid HSE06 each relaxed all the atoms, at a fixed lattice. Each cell is a periodic stack of 200 to 350 atoms or so, and a charge's images are corrected for in a model of layered dielectrics. Each charge has the lowest form that a search found near that site with the charge kept at the defect. Where a level lies outside the stack's gap, one of its charges is only metastable, and may lie several eV over a form that gives its carrier to the bands. A layer's band edges are calculated apart, in the same functional on a k-mesh, and lined up by the potential at its inner atoms. They are the bulk material's, and lack a thin layer's confinement, though a monolayer's are those of the lone sheet. A crystal's have r²SCAN's shift from spin–orbit coupling, which nothing else has, and a glass's lie in the tails of its bands. Against 10 measured levels of dangling bonds at Si and SiC under SiO₂, HSE06 was 0.58 eV off on average (28% of the gap). That failed our check, as it did no better between like cases than predicting no change. On Si its +1/0 levels were on average 0.31 eV too low (28%), and its 0/−1 levels 0.13 eV too high (12%). On SiC those of a C adatom over a second-layer C, which may not be the measured centre, were 2.01 eV too high (62%). On the hollow site, which was tried afterwards, its +1/0 level was 0.43 eV too low (13%), and its 0/−1 level 0.92 eV too high (28%). Against 46 measured levels of main-group defects in bulk crystals, placed in the middle of such stacks' channels, HSE06 gave a value for 43, and was 0.13 eV off on average (7% of the gap). That missed our marks, but beat predicting no change between like cases. Against 24 measured levels of transition metals placed likewise, HSE06 was 0.18 eV off on average (13% of the gap). That passed our check. Against 9 measured levels in insulators, which are less surely assigned, HSE06 gave a value for 7, and was 0.54 eV off on average (8% of the insulator's calculated gap), mostly too low. That missed our marks, but beat predicting no change between like cases. Against 36 measured valence offsets at insulators, HSE06 was 0.73 eV off on average (36% of their size), mostly too low. That missed our marks, but beat predicting no change between like cases. HSE06's isotropic hyperfine couplings were a median of 22% from 9 measured ones. That missed our marks, but beat predicting no change between like cases."], "members": [{"member": "B in place of C, 1.3 Å into the 4H-SiC from interface 1, the Si face, (0001), of 4H-SiC under SiO₂ (at C162, which was bonded to four Si)", "note": "In HSE06 these atoms have left their sites in the clean stack, by up to 2.5 Å: in charge +1, B283 and Si169. The energies and levels of such a charge include that rearrangement.", "HSE06": 3.15, "HISS": 3.56, "r²SCAN": 2.78}, {"member": "N in place of C, 1.5 Å into the 4H-SiC from interface 1, the Si face, (0001), of 4H-SiC under SiO₂ (at C162, which was bonded to four Si)", "HSE06": 4.08, "HISS": 4.52}, {"member": "P in place of C, 1.2 Å into the 4H-SiC from interface 1, the Si face, (0001), of 4H-SiC under SiO₂ (at C162, which was bonded to four Si)", "note": "In HSE06 these atoms have left their sites in the clean stack, by up to 1.6 Å: in charge −1, P283. The energies and levels of such a charge include that rearrangement.", "HSE06": 6.73, "HISS": 7.29}], "agreement": {"margin": 0.05, "all methods": {"on_each_member's_sign": {"agree": 3, "disagree": 0}, "on_each_pair's_order": {"agree": 3, "disagree": 0}}, "HISS against HSE06": {"on_each_member's_sign": {"agree": 3, "disagree": 0}, "on_each_pair's_order": {"agree": 3, "disagree": 0}, "mean_difference": 0.47, "mean_absolute_difference_as_percent_of_the_mean_size": 10.1, "mean_absolute_difference_in_changes_between_members_as_percent_of_their_mean_size": 4.2}}}, {"quantity": "the level +2/+1, in eV over the valence edge of 4H-SiC", "methods_and_checks": ["Plane-wave PAW DFT, with waves that fade out about a cutoff of 510 eV and end at 561, the one k-point (¼, ¼, ¼) and 0.01 eV of Gaussian smearing. The meta-GGA r²SCAN and the screened hybrid HSE06 each relaxed all the atoms, at a fixed lattice. Each cell is a periodic stack of 200 to 350 atoms or so, and a charge's images are corrected for in a model of layered dielectrics. Each charge has the lowest form that a search found near that site with the charge kept at the defect. Where a level lies outside the stack's gap, one of its charges is only metastable, and may lie several eV over a form that gives its carrier to the bands. A layer's band edges are calculated apart, in the same functional on a k-mesh, and lined up by the potential at its inner atoms. They are the bulk material's, and lack a thin layer's confinement, though a monolayer's are those of the lone sheet. A crystal's have r²SCAN's shift from spin–orbit coupling, which nothing else has, and a glass's lie in the tails of its bands. Against 10 measured levels of dangling bonds at Si and SiC under SiO₂, HSE06 was 0.58 eV off on average (28% of the gap). That failed our check, as it did no better between like cases than predicting no change. On Si its +1/0 levels were on average 0.31 eV too low (28%), and its 0/−1 levels 0.13 eV too high (12%). On SiC those of a C adatom over a second-layer C, which may not be the measured centre, were 2.01 eV too high (62%). On the hollow site, which was tried afterwards, its +1/0 level was 0.43 eV too low (13%), and its 0/−1 level 0.92 eV too high (28%). Against 46 measured levels of main-group defects in bulk crystals, placed in the middle of such stacks' channels, HSE06 gave a value for 43, and was 0.13 eV off on average (7% of the gap). That missed our marks, but beat predicting no change between like cases. Against 24 measured levels of transition metals placed likewise, HSE06 was 0.18 eV off on average (13% of the gap). That passed our check. Against 9 measured levels in insulators, which are less surely assigned, HSE06 gave a value for 7, and was 0.54 eV off on average (8% of the insulator's calculated gap), mostly too low. That missed our marks, but beat predicting no change between like cases. Against 36 measured valence offsets at insulators, HSE06 was 0.73 eV off on average (36% of their size), mostly too low. That missed our marks, but beat predicting no change between like cases. HSE06's isotropic hyperfine couplings were a median of 22% from 9 measured ones. That missed our marks, but beat predicting no change between like cases."], "members": [{"member": "O in place of C, 0.5 Å into the 4H-SiC from interface 1, the Si face, (0001), of 4H-SiC under SiO₂ (at C162, which was bonded to four Si)", "HSE06": 1.5, "HISS": 1.76, "TASK": 1.26, "r²SCAN": 1.06}, {"member": "S in place of C, 1.2 Å into the 4H-SiC from interface 1, the Si face, (0001), of 4H-SiC under SiO₂ (at C162, which was bonded to four Si)", "note": "In HSE06 these two charges are never the lowest together.", "HSE06": 2.56, "HISS": 2.95, "TASK": 2.36, "r²SCAN": 2.08}], "agreement": {"margin": 0.05, "HISS against HSE06": {"on_each_member's_sign": {"agree": 2, "disagree": 0}, "on_each_pair's_order": {"agree": 1, "disagree": 0}, "mean_difference": 0.325, "mean_absolute_difference_as_percent_of_the_mean_size": 16.0, "mean_absolute_difference_in_changes_between_members_as_percent_of_their_mean_size": 12.3}, "TASK against HSE06": {"on_each_member's_sign": {"agree": 2, "disagree": 0}, "on_each_pair's_order": {"agree": 1, "disagree": 0}, "mean_difference": -0.22, "mean_absolute_difference_as_percent_of_the_mean_size": 10.8, "mean_absolute_difference_in_changes_between_members_as_percent_of_their_mean_size": 3.8}, "r²SCAN against HSE06": {"on_each_member's_sign": {"agree": 2, "disagree": 0}, "on_each_pair's_order": {"agree": 1, "disagree": 0}, "mean_difference": -0.46, "mean_absolute_difference_as_percent_of_the_mean_size": 22.7, "mean_absolute_difference_in_changes_between_members_as_percent_of_their_mean_size": 3.8}}}, {"quantity": "the formation energy of charge +2, in eV, with atoms exchanged with their elements and the Fermi level at the valence edge of 4H-SiC", "methods_and_checks": ["Plane-wave PAW DFT, with waves that fade out about a cutoff of 510 eV and end at 561, the one k-point (¼, ¼, ¼) and 0.01 eV of Gaussian smearing. The meta-GGA r²SCAN and the screened hybrid HSE06 each relaxed all the atoms, at a fixed lattice. Each cell is a periodic stack of 200 to 350 atoms or so, and a charge's images are corrected for in a model of layered dielectrics. Each charge has the lowest form that a search found near that site with the charge kept at the defect. Where a level lies outside the stack's gap, one of its charges is only metastable, and may lie several eV over a form that gives its carrier to the bands. A layer's band edges are calculated apart, in the same functional on a k-mesh, and lined up by the potential at its inner atoms. They are the bulk material's, and lack a thin layer's confinement, though a monolayer's are those of the lone sheet. A crystal's have r²SCAN's shift from spin–orbit coupling, which nothing else has, and a glass's lie in the tails of its bands. Against 10 measured levels of dangling bonds at Si and SiC under SiO₂, HSE06 was 0.58 eV off on average (28% of the gap). That failed our check, as it did no better between like cases than predicting no change. On Si its +1/0 levels were on average 0.31 eV too low (28%), and its 0/−1 levels 0.13 eV too high (12%). On SiC those of a C adatom over a second-layer C, which may not be the measured centre, were 2.01 eV too high (62%). On the hollow site, which was tried afterwards, its +1/0 level was 0.43 eV too low (13%), and its 0/−1 level 0.92 eV too high (28%). Against 46 measured levels of main-group defects in bulk crystals, placed in the middle of such stacks' channels, HSE06 gave a value for 43, and was 0.13 eV off on average (7% of the gap). That missed our marks, but beat predicting no change between like cases. Against 24 measured levels of transition metals placed likewise, HSE06 was 0.18 eV off on average (13% of the gap). That passed our check. Against 9 measured levels in insulators, which are less surely assigned, HSE06 gave a value for 7, and was 0.54 eV off on average (8% of the insulator's calculated gap), mostly too low. That missed our marks, but beat predicting no change between like cases. Against 36 measured valence offsets at insulators, HSE06 was 0.73 eV off on average (36% of their size), mostly too low. That missed our marks, but beat predicting no change between like cases. HSE06's isotropic hyperfine couplings were a median of 22% from 9 measured ones. That missed our marks, but beat predicting no change between like cases."], "members": [{"member": "O in place of C, 0.5 Å into the 4H-SiC from interface 1, the Si face, (0001), of 4H-SiC under SiO₂ (at C162, which was bonded to four Si)", "HSE06": -3.98, "HISS": -4.72, "r²SCAN": -3.33}, {"member": "S in place of C, 1.2 Å into the 4H-SiC from interface 1, the Si face, (0001), of 4H-SiC under SiO₂ (at C162, which was bonded to four Si)", "HSE06": -1.53, "HISS": -2.26, "r²SCAN": -0.67}], "agreement": {"margin": 0.05, "all methods": {"on_each_member's_sign": {"agree": 2, "disagree": 0}, "on_each_pair's_order": {"agree": 1, "disagree": 0}}, "HISS against HSE06": {"on_each_member's_sign": {"agree": 2, "disagree": 0}, "on_each_pair's_order": {"agree": 1, "disagree": 0}, "mean_difference": -0.735, "mean_absolute_difference_as_percent_of_the_mean_size": 26.7, "mean_absolute_difference_in_changes_between_members_as_percent_of_their_mean_size": 0.4}, "r²SCAN against HSE06": {"on_each_member's_sign": {"agree": 2, "disagree": 0}, "on_each_pair's_order": {"agree": 1, "disagree": 0}, "mean_difference": 0.755, "mean_absolute_difference_as_percent_of_the_mean_size": 27.4, "mean_absolute_difference_in_changes_between_members_as_percent_of_their_mean_size": 8.6}}}]}